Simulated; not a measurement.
{"formula": "KAuThSe3", "space_group": "Cmcm", "property": "electric field gradients and quadrupole couplings", "method": {"name": "r²SCAN+rVV10", "program": "dft", "known_error": "These runs use's own PAW data, which differ from the ground state's."}, "notes": ["The gradients are for atoms at rest. Vzz is the tensor's principal value of largest size. A coupling is the size of eQVzz/h, for the isotope's tabulated quadrupole moment Q (Stone, IAEA, INDC(NDS)-0833, 2021). A site's number counts its element's sites in the structure's order.", "Spin–orbit coupling is left out, which can move the gradients at and beside Au and Th. In our tests it moved some heavy elements' by next to nothing, and Bi's in Bi₂Se₃ by over half.", "We haven't compared a gradient at Th with measurement, so the known error doesn't cover it.", "The remaining notes are on the crystal's structure and ground state.", "The gap in r²SCAN+rVV10 is typically 20 to 30% too narrow, by our tests."], "caution": "Some of these results are doubtful; see the notes after them.", "values": {"sites": {"K": {"Vzz_1e21_V_per_m2": 0.19, "asymmetry": 0.71, "isotope": "39K", "quadrupole_coupling_size_MHz": 0.277, "highest_NQR_line_MHz": 0.15}, "Au": {"Vzz_1e21_V_per_m2": -9.44, "asymmetry": 0.41, "Vzz_axis": "along c", "isotope": "197Au", "quadrupole_coupling_size_MHz": 125, "highest_NQR_line_MHz": 64.2}, "Th": {"Vzz_1e21_V_per_m2": 12.6, "asymmetry": 0.45, "isotope": "229Th", "quadrupole_coupling_size_MHz": 947, "highest_NQR_line_MHz": 274}, "Se1": {"Vzz_1e21_V_per_m2": -13.7, "asymmetry": 0.82}, "Se2": {"Vzz_1e21_V_per_m2": 21.1, "asymmetry": 0.03}}}, "structure": {"cell": {"a": 4.243, "b": 14.418, "c": 10.884}, "sites": [["K", "4c", 0, 0.2488, 0.25], ["Au", "4c", 0, 0.5382, 0.25], ["Th", "4a", 0, 0, 0], ["Se", "4c", 0, 0.9236, 0.25], ["Se", "8f", 0, 0.3643, 0.5506]], "relaxed_in": "r²SCAN+rVV10", "starting_structure": "a calculated one from the Open Quantum Materials Database"}, "ground_state": {"method": "r²SCAN+rVV10", "program": "dft", "energy_above_hull_meV_per_atom": 7, "magnetic_order": "none"}, "notes_on_the_results": {"notes": ["By Löwdin's projections in the DFT code, Au's d orbitals hold 9.71 electrons, and dxy + dx²−y² − (dxz + dyz)/2 − dz² is +0.06, with z along the axis of Vzz. These counts move charge from anions to cations, so they compare only between sites with like neighbours, and to about 0.03 electron. A positive imbalance makes Vzz more positive, but uneven p orbitals, which aren't counted, often outweigh it.", "The gradient at Au is less sure than the known error says. Those of linear gold(I) were 11 to 38% too small, and those of square-planar gold(III) up to 1.9 mm/s off, most of all where the measured one is near zero.", "Where the asymmetry is near 1, Vzz's sign and axis say little."]}, "run_times": {"this_property": ["r²SCAN+rVV10 single point with electric field gradients (12 atoms, 108 k-points): 23 s on 4 vCPUs (Intel Xeon).", "r²SCAN+rVV10 single point (12 atoms, 108 k-points): 62 s on 4 vCPUs (Intel Xeon).", "Together these used 5.7 vCPU-minutes."]}}